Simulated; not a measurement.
{"formula": "K4HBrCl2", "space_group": "P2/m", "property": "refractive index and optical absorption", "method": {"name": "r²SCAN+rVV10 by independent particles, moved to HSE06's gap, without excitons, local fields, phonons or spin–orbit coupling", "program": "dft", "known_error": "In our tests on 54 crystals with direct gaps over 1.2 eV, it missed the refractive index measured below the gap by 3% on average, while Abbe numbers were about a quarter too high, and absorption near the edge was often only half the measured."}, "notes": ["The onsets rest on HSE06's gap, which is too narrow in such halides, and leave out excitons, which lower a real edge and so take back part of that error. In our tests on five, that gap lay from 1.5 eV under the measured edge of absorption to 0.3 above it.", "Coordinates of k are in the reciprocal axes of the conventional cell.", "The remaining notes are on the crystal's structure and ground state.", "The gap in r²SCAN+rVV10 is typically 20 to 30% too narrow, by our tests."], "structure": {"cell": {"a": 7.627, "b": 4.404, "c": 7.642, "beta": 109.4}, "sites": [["K", "2m", 0.2518, 0, 0.7649], ["K", "2n", 0.2435, 0.5, 0.2356], ["H", "1a", 0, 0, 0], ["Br", "1f", 0, 0.5, 0.5], ["Cl", "1e", 0.5, 0.5, 0], ["Cl", "1g", 0.5, 0, 0.5]], "relaxed_in": "r²SCAN+rVV10", "starting_structure": "a calculated one from the Alexandria database"}, "values": {"refractive_index_at_long_wavelengths": 1.57, "electronic_permittivity": 2.47, "refractive_index_at_589_nm": 1.6, "birefringence_at_long_wavelengths": 0.002, "birefringence_at_589_nm": 0.003, "abbe_number": 33, "onset_of_direct_absorption_at_1_per_μm_eV": 5.1, "onset_above_band_gap_eV": 0.19, "onset_of_direct_absorption_at_10_per_μm_eV": 5.26, "direct_absorption_at_589_nm_per_μm": 0, "efficiency_of_an_ideal_solar_cell_0.5_μm_thick_by_direct_absorption_percent": 0.0}, "ground_state": {"method": "r²SCAN+rVV10", "program": "dft", "energy_above_hull_meV_per_atom": 27, "magnetic_order": "none"}, "notes_on_the_results": {"notes": ["Every transition is moved up by 0.66 eV, which makes the least direct gap 5.09 eV, as in HSE06. The band gap in HSE06 is 4.91 eV, and without phonons nothing is absorbed between the two.", "The transition across r²SCAN+rVV10's least direct gap, at the zone-boundary point k = (0, 0.5, 0), is allowed: its Kane energy 2|p|²/m is 1.56 eV, as a mean over polarisations.", "Some polarisation reaches 1 per μm at 5.09 eV, and at 5.21 eV all of them do, a spread of 0.12 eV. The first polarisation lies along b and the last at 25° from c, 90° apart.", "Up to 12 eV, the mean ε₂, smoothed by 0.1 eV, has peaks of 1.7 at 5.5 eV and 2.9 at 8.5 eV."]}, "run_times": {"this_property": ["HSE06 single point with band energies (8 atoms, 30 k-points, bands at 8 k-points): 16 s on 16 vCPUs (Intel Xeon).", "r²SCAN+rVV10 single point with independent-particle optics (8 atoms, 80 k-points, 72 bands, k·p interpolation between the k-points): 53 s on 4 vCPUs (Intel Xeon).", "r²SCAN+rVV10 single point with independent-particle optics (8 atoms, 80 k-points, 1 k-point for the optics, 21 empty bands): 30 s on 4 vCPUs (Intel Xeon).", "Together these used 9.8 vCPU-minutes."]}}